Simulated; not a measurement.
{"formula": "MgTi5In2", "space_group": "Amm2", "property": "electric field gradients and quadrupole couplings", "method": {"name": "r²SCAN", "program": "dft", "known_error": "In our tests on 74 crystals, none a known magnet or with a U, 83 quadrupole couplings lay typically 10% from the measured ones, but small ones can be far off, and in four salts with nearly degenerate d orbitals Fe's Mössbauer splittings were mostly 1.6 to 3 times too large."}, "notes": ["The gradients are for atoms at rest. Vzz is the tensor's principal value of largest size. A coupling is the size of eQVzz/h, for the isotope's tabulated quadrupole moment Q (Stone, IAEA, INDC(NDS)-0833, 2021). A site's number counts its element's sites in the structure's order.", "Spin–orbit coupling is left out, which can move the gradients at and beside In. In our tests it moved some heavy elements' by next to nothing, and Bi's in Bi₂Se₃ by over half.", "The gradients are those of the magnetic state, whose order, uneven filling of the orbitals or slight distortion can give a site a gradient or an asymmetry that the structure's symmetry forbids. Where it makes a site's atoms differ, the largest is given. An NQR line leaves out the hyperfine field of that order, which would split it.", "The remaining notes are on the crystal's structure and ground state.", "r²SCAN can give a metal moments that are too large, or that the real one lacks, and can choose the wrong order."], "caution": "Some of these results are doubtful; see the notes after them.", "structure": {"cell": {"a": 4.812, "b": 5.916, "c": 10.655}, "sites": [["Mg", "2a", 0, 0, 0], ["Ti", "2b", 0.5, 0, 0.3488], ["Ti", "4d", 0, 0.2332, 0.249], ["Ti", "4e", 0.5, 0.2569, 0.6057], ["In", "2a", 0, 0, 0.5073], ["In", "2b", 0.5, 0, 0.8439]], "relaxed_in": "r²SCAN", "starting_structure": "a calculated one from the Open Quantum Materials Database"}, "values": {"sites": {"Mg": {"Vzz_1e21_V_per_m2": -0.86, "asymmetry": 0.68, "isotope": "25Mg", "quadrupole_coupling_size_MHz": 4.15, "highest_NQR_line_MHz": 1.16}, "Ti1": {"Vzz_1e21_V_per_m2": 1.98, "asymmetry": 0.67, "isotope": "49Ti", "quadrupole_coupling_size_MHz": 11.8, "highest_NQR_line_MHz": 2.41}, "Ti2": {"Vzz_1e21_V_per_m2": 2.44, "asymmetry": 0.88, "isotope": "49Ti", "quadrupole_coupling_size_MHz": 14.6, "highest_NQR_line_MHz": 2.86}, "Ti3": {"Vzz_1e21_V_per_m2": -1.83, "asymmetry": 0.33, "isotope": "49Ti", "quadrupole_coupling_size_MHz": 10.9, "highest_NQR_line_MHz": 2.31}, "In1": {"Vzz_1e21_V_per_m2": 8.33, "asymmetry": 0.34, "Vzz_axis": "along b (towards a neighbouring Mg)", "isotope": "115In", "quadrupole_coupling_size_MHz": 155, "highest_NQR_line_MHz": 25.7}, "In2": {"Vzz_1e21_V_per_m2": -5.83, "asymmetry": 0.75, "Vzz_axis": "along b (towards a neighbouring Ti)", "isotope": "115In", "quadrupole_coupling_size_MHz": 109, "highest_NQR_line_MHz": 17.3}}}, "ground_state": {"method": "r²SCAN", "program": "dft", "energy_above_hull_meV_per_atom": 25, "magnetic_order": "ferromagnetic"}, "notes_on_the_results": {"notes": ["By Löwdin's projections, In1's p orbital along the axis of Vzz holds 1.01 electrons, and the two across it 1.06 each on average; In2's p orbital along the axis of Vzz holds 1.05 electrons, and the two across it 1.06 each on average. These counts move charge from anions to cations, so they compare only between sites with like neighbours, and to about 0.03 electron. In our tests an imbalance of under 0.2 electron followed the gradient poorly.", "At Mg, Ti1, Ti2 and Ti3, a coarser mesh of k-points may change the gradient by up to a quarter, or by 0.04 × 10²¹ V/m² where it is small.", "Where the asymmetry is near 1, Vzz's sign and axis say little."]}, "run_times": {"this_property": ["r²SCAN single point with electric field gradients, 2 runs (8 atoms, spin-polarised): 47 s (1,280 k-points) and 2.7 min (2,808 k-points) on 16 vCPUs (AMD EPYC).", "r²SCAN single point (8 atoms, 600 k-points, spin-polarised): 45 s on 16 vCPUs (AMD EPYC).", "Together these used 67 vCPU-minutes."]}}